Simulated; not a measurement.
{"formula": "PtS2", "space_group": "P-3m1", "property": "point defect", "of": {"defect": "S vacancy"}, "method": {"name": "DD-RSH-CAM supercell at one k-point, with the atoms held where r²SCAN+rVV10 left them after a search in PBEsol, and corrected for its size", "program": "VASP 6.6.1, with our DFT code for the band gap and the permittivities, our DFT code for the step to the valence-band top, and pydefect 0.10.1 for the correction", "known_error": "Seven anion vacancies' levels were 0.2 eV from measured ones on average. Any check of this hybrid's levels against measurement, here or in the notes, used r²SCAN's step from the supercell's highest filled level to the valence-band top. None was repeated with the hybrid's own step, which is used here. That step is calculated in our DFT code, and is taken to be the same in VASP."}, "notes": ["Charges from +2 to −2 were calculated, in a supercell of 54 atoms whose images lie 10.7 Å apart. There, at one mean-value k-point, away from Γ, VASP relaxed twelve defect structures with PBEsol, and then, with r²SCAN+rVV10, the best at each charge that the defect held. A relaxation stops, often at its first step in the second functional, once it is predicted to gain under 4 meV more in the first or 8 meV in the second, and that gain is counted. One that runs out of steps may have up to 50 meV left. The size correction (after Kumagai and Oba) uses a static permittivity of 9.8 to 19.3 by axis."], "caution": "The crystal's structure or ground state is in some doubt; see the notes after the results.", "values": {"host_band_gap_eV": 1.07, "stable_charges": [0, -1], "transition_levels": [{"charges": "0/-1", "above_valence_band_eV": 0.59, "below_conduction_band_eV": 0.48}]}, "structure": {"cell": {"a": 3.552, "c": 5.128}, "sites": [["Pt", "1a", 0, 0, 0], ["S", "2d", "1/3", "2/3", 0.2391]], "relaxed_in": "r²SCAN+rVV10", "starting_structure": "a calculated one from the Open Quantum Materials Database"}, "ground_state": {"method": "r²SCAN+rVV10", "program": "our DFT code", "energy_above_hull_meV_per_atom": 0, "magnetic_order": "none"}, "notes_on_the_results": {"notes": ["VASP then ran DD-RSH-CAM on two of the defect's structures and on the perfect cell, with the atoms held. Those are the states that were stable in r²SCAN or might become so, and the hybrid hasn't tested any other charge. The valence-band top is the perfect cell's highest level, moved by DD-RSH-CAM's own step from its k-point to the true top, and the gap of 1.1 eV is DD-RSH-CAM's by our DFT code. These values leave out spin–orbit coupling, which widens the ground state's gap by 0.05 eV. The step from the perfect cell's highest filled level to the valence-band top is 0.23 eV, by two DD-RSH-CAM runs in our DFT code on r²SCAN+rVV10's structures: the perfect supercell at its one k-point, and the crystal's own cell on a k-mesh. Having only one k-point shifts that level, usually downwards through the exact exchange, and counting the step from it cancels that error. DD-RSH-CAM's share of exact exchange falls from 100% at short range to 7% at long range, which is the inverse of the crystal's electronic permittivity, and is half way between at 0.4 Å. Where a band edge is made of d levels whose shell isn't full, DD-RSH-CAM's gap can be far too wide: by 1 to 3 eV in the monoxides from MnO to NiO (Liu et al., 2020, J. Phys.: Condens. Matter 32, 015502). In our tests it is 0.7 eV too wide in TiO₂, whose shell is empty, and in LiCoO₂, whose cobalt has no moment, it is 6.5 eV where HSE06 gives 4.2.", "As the Fermi level rises through the gap, the defect's charge goes from 0 to −1. (0/−1) lies 0.59 eV above the valence-band top and 0.48 eV below the conduction-band bottom. No positive state was found to be stable in the gap.", "At a charge of 0, its 3 nearest Pt (at first 2.39 Å away) move by under 0.05 Å on average. At a charge of −1, with one unpaired electron and 89% of the atoms' spin on three Pt and three S, its 3 nearest Pt (at first 2.39 Å away) move by under 0.05 Å on average.", "The remaining notes are on the crystal's structure and ground state.", "The crystal's relaxation began in space group C2/m with 3 atoms in the primitive cell, and ended within 0.03 Å of the higher symmetry of space group P-3m1.", "At its size, the gap in r²SCAN+rVV10 is typically 20 to 40% too narrow, by our tests, and can be under half the real one."]}, "run_times": {"this_property": ["Our DFT code, r²SCAN DFPT permittivity and Born charges with their ground state (3 atoms, 450 k-points, 1,323-point k-mesh for the density and further k-points of its own for the field's response): 23 s on 4 vCPUs (AMD EPYC).", "Our DFT code, RPA@r²SCAN dielectric matrix at one q-point with its ground state (3 atoms, 9 k-points, 503 empty bands, 150 eV screening cutoff): 5 s on 4 vCPUs (Intel Xeon).", "Our DFT code, DD-RSH-CAM single point, 2 runs (3 atoms, 288 k-points): 7 to 19 s each on 16 vCPUs.", "Our DFT code, DD-RSH-CAM's screened stand-in single point with band energies (3 atoms, 288 k-points, bands at 3 k-points): 14 s on 16 vCPUs (AMD EPYC).", "Our DFT code, r²SCAN single point, 2 runs (3 atoms): 4 s (240 k-points) and 8 s (864 k-points) on 4 vCPUs.", "Our DFT code, r²SCAN single point with band energies, 3 runs (3 atoms, 450 k-points): from 4 s (bands at 47 k-points) to 7 s (bands at 232 k-points) on 4 vCPUs, summing to 15 s.", "Our DFT code, HSE06 single point with band energies (3 atoms, 288 k-points, bands at 3 k-points): 12 s on 16 vCPUs (AMD EPYC).", "Our DFT code, HSE06 single point (3 atoms, 288 k-points): 9 s on 16 vCPUs (Intel Xeon).", "Our DFT code, r²SCAN single point with band energies (3 atoms, 384 k-points, bands at 4 k-points): 4 s on 4 vCPUs (Intel Xeon).", "Our DFT code, r²SCAN DFPT Γ-point phonons, permittivity and Born charges with their ground state (3 atoms, 450 k-points, 1,323-point k-mesh for the density and further k-points of its own for the field's response): 48 s on 4 vCPUs (Intel Xeon).", "pydefect, finite-size charge corrections, 12 runs: 2 to 5 s each on 4 vCPUs, summing to 36 s.", "Our DFT code, DD-RSH-CAM single point of the perfect supercell for the step to the valence-band top (54 atoms, 1 k-point): 20 s on 16 vCPUs (Intel Xeon).", "Our DFT code, DD-RSH-CAM single point with band edges for the step to the valence-band top (3 atoms, 320 k-points): 10 s on 16 vCPUs (Intel Xeon).", "Its runs, timed or not, include those on the perfect crystal, and the semilocal search for the defect's structures."]}}